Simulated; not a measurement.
{"formula": "BaY2GeN4", "space_group": "Cmcm", "property": "Bader charges", "method": {"name": "r²SCAN, with Bader's analysis of the density", "program": "our DFT code", "known_error": "In our tests on over 100 crystals, our DFT code's and VASP's mean charges of an element differed by 0.01 e in the median, and by about 0.3 e at most, in perchlorates, where our DFT code's match a calculation with all the electrons."}, "notes": ["Sites are numbered by element in the order of the structure's list, and are given only where an element's atoms differ by 0.05 e or more.", "A Bader charge is not an oxidation state: in a salt it's usually smaller, and in an alloy it also counts how the atoms share the space.", "Our own script averages the atoms' charges, and gives any maximum of the density on a bond between two like atoms of a non-metal or metalloid to those atoms.", "The remaining notes are on the crystal's structure and ground state.", "The gap in r²SCAN is typically 20 to 30% too narrow, by our tests."], "values": {"mean_charges_e": {"Ba": 1.41, "Y": 2.02, "Ge": 1.81, "N": -1.81}, "charges_of_unlike_sites_e": {"N1": -1.94, "N2": -1.71, "N3": -1.8}, "mean_basin_volumes_Å3": {"Ba": 23.1, "Y": 13.1, "Ge": 9.4, "N": 16.3}}, "structure": {"cell": {"a": 3.433, "b": 12.198, "c": 11.83}, "sites": [["Ba", "4c", 0, 0.0904, 0.25], ["Y", "8f", 0, 0.3692, 0.0396], ["Ge", "4c", 0, 0.819, 0.25], ["N", "4a", 0, 0, 0], ["N", "4c", 0, 0.4054, 0.25], ["N", "8f", 0, 0.2576, 0.6176]], "relaxed_in": "r²SCAN", "starting_structure": "a calculated one from the Alexandria database"}, "ground_state": {"method": "r²SCAN", "program": "our DFT code", "energy_above_hull_meV_per_atom": 64, "magnetic_order": "none"}, "run_times": {"this_property": ["Our DFT code, r²SCAN single point with Bader charges (16 atoms, 180 k-points): 33 s on 4 vCPUs (AMD EPYC)."]}}